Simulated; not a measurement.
{"formula": "Sc6Ge2SbSe3", "space_group": "C2/m", "property": "plasma frequency and Fermi velocity", "method": {"name": "r²SCAN", "program": "The DFT code and BoltzTraP2 26.3.1", "known_error": "In our tests on 28 metals, its plasma frequencies missed the measured ones by 13% in the median and were mostly too high, most of all in the magnets Fe and FeSn, at 1.7 and 2.6 times the measured."}, "notes": ["BoltzTraP2 interpolated the bands from 262 irreducible k-points. The sums over the Fermi surface are at 300 K, without spin–orbit coupling. The plasma frequency is Drude's, unscreened. All electrons are taken to have one mean free path λ, which isn't calculated. Correlations that make electrons heavier are left out."], "structure": {"cell": {"a": 17.185, "b": 3.926, "c": 7.911, "beta": 103.54}, "sites": [["Sc", "4i", 0.1711, 0, 0.5761], ["Sc", "4i", 0.1712, 0, 0.1008], ["Sc", "4i", 0.4938, 0, 0.7381], ["Ge", "4i", 0.3328, 0, 0.6649], ["Sb", "2a", 0, 0, 0], ["Se", "2c", 0, 0, 0.5], ["Se", "4i", 0.3352, 0, 0.1664]], "relaxed_in": "r²SCAN", "starting_structure": "a calculated one from the Alexandria database"}, "values": {"plasma_frequency_eV": 3.06, "rms_fermi_velocity_1e5_m_per_s": 6.05, "resistivity_times_mean_free_path_1e-16_ohm_m2": 32.8, "lowest_plasma_frequency_eV": 2.67, "highest_plasma_frequency_eV": 3.35, "resistivity_times_mean_free_path_along_best_axis_1e-16_ohm_m2": 28.0, "resistivity_times_mean_free_path_along_worst_axis_1e-16_ohm_m2": 41.8}, "ground_state": {"method": "r²SCAN", "program": "dft", "energy_above_hull_meV_per_atom": 18, "magnetic_order": "none"}, "notes_on_the_results": {"notes": ["The plasma frequency is 3.35 eV along b, 3.10 normal to the ab plane and 2.67 along a, with a root mean square of 3.06. On their own k-mesh, these sums have 0.21 states per eV and atom at the Fermi level.", "The resistivity times λ is 28.0 × 10⁻¹⁶ Ω m² along b, 31.5 at 5° from the normal to the ab plane and 41.8 at 5° from a, with a harmonic mean of 32.8."]}, "run_times": {"this_property": ["r²SCAN single point with band energies, 3 runs (12 atoms, 200 k-points): from 14 s (bands at 86 k-points) to 32 s (bands at 320 k-points) on 16 vCPUs (AMD EPYC), summing to 66 s.", "BoltzTraP2, band interpolation and Boltzmann transport, 2 runs (12 atoms, 5 bands): 4 s (86 irreducible k-points) and 4 s (262 irreducible k-points) on 4 vCPUs (AMD EPYC).", "Together these used 18 vCPU-minutes."]}}